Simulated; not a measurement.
{"material": "amorphous Ca₀.₈Ta₀.₂O₁.₁₁N₀.₁₂ on GaN", "family": "amorphous insulators on GaN and silicon carbide", "design": {"channel": "GaN", "host": "Ca", "guest": "Ta", "share": 0.2, "nitrogen": 0.1}, "what": "one cell of amorphous Ca₀.₈Ta₀.₂O₁.₁₁N₀.₁₂", "formula": "Ca40Ta10N6O56", "method": "Quenched from the melt with the learned potential PET-MAD, which also gave the vibrations, and relaxed with its cell in r²SCAN (our DFT code). The gap with vibrations is from one snapshot, so its difference from the gap at rest is noisy. A gap is at Γ. It passes over one filled level for every 20 anions, and up to as many empty ones that are spread over fewer than ten atoms. The optical permittivity is from r²SCAN in VASP.", "check_against_measurements": {"summary": "Barriers for holes were compared with 18 photoemission values from three groups, mostly of simple oxides on GaN. A change of insulator within one group's values was 0.63 eV off, against 1.03 eV for predicting no change, but among the metal oxides alone it was hardly better than predicting no change. Barriers for electrons failed the same check (1.6 eV off, no better than no change), and oxynitrides, the interface's own dipole and the other properties are unchecked.", "properties": {"barrier for holes": {"bar": "missed, with an error in a change of 0.63 eV, where 0.5 was allowed and predicting no change gives 1.03", "least_change_taken_as_resolved": "0.65 eV"}}, "failed": {"barrier for electrons": "an error in a change of 1.63 eV, against a bar of 0.50 and 1.60 for predicting no change"}}, "known_limit": "Against 12 measured cases on GaN and SiC, ten of this method's conduction edges were within about 0.8 eV, as often high as low. MgO's was about 3 eV too low, and that of an oxide of Al and Ti 1.5 eV too high. So a change in the barrier for electrons between insulators was no better than predicting none.", "caveats": ["By our own rule, a cell is partly crystallised if its cations' strongest Bragg peak is over half a perfect crystal's. Glassy ones have 0.15 to 0.4 of it, and some lie between.", "The hybrid's gaps of these glasses can miss those of real films by about 2 eV either way. Silica's is 9.9 eV against a measured 8.9 (Afanas'ev and Stesmans, 2000), and MgO's barriers on GaN are 2.3 eV for holes and 0.1 for electrons, against a measured 1.2 and 2.8 (Supardan and colleagues, 2019)."], "quench_ps": 13.8, "partly_crystallised": false, "gap_ev": {"r2scan": 3.258, "hse06": 4.081, "dielectric_dependent_pbe0": 5.228, "dielectric_dependent_pbe0_with_vibrations": 5.048}, "cations": {"Ca": {"anions_around": 5.25, "median_bond_angstrom": 2.348}, "Ta": {"anions_around": 4.3, "median_bond_angstrom": 1.889}}, "largest_force_left_ev_angstrom": 0.031, "structure_from_learned_potential": {"lattice_angstrom": [[12.281, 0.0, 0.0], [0.0, 12.281, 0.0], [0.0, 0.0, 12.281]], "sites_fractional": [["Ca", 0.8884, 0.6482, 0.2261], ["O", 0.1813, 0.8225, 0.6433], ["Ca", 0.939, 0.9816, 0.5859], ["Ta", 0.7803, 0.0908, 0.1375], ["Ca", 0.5456, 0.2848, 0.0329], ["Ca", 0.639, 0.3199, 0.5334], ["Ca", 0.7032, 0.5629, 0.0273], ["O", 0.2631, 0.8008, 0.3745], ["O", 0.4278, 0.2256, 0.218], ["N", 0.1303, 0.5664, 0.3792], ["O", 0.4295, 0.0084, 0.6844], ["Ca", 0.2054, 0.6903, 0.524], ["Ca", 0.6847, 0.0268, 0.8835], ["O", 0.6669, 0.1372, 0.5925], ["O", 0.5312, 0.8626, 0.9963], ["O", 0.1463, 0.7548, 0.8707], ["O", 0.4722, 0.2514, 0.6006], ["Ca", 0.7843, 0.518, 0.4783], ["O", 0.9587, 0.4761, 0.5402], ["Ca", 0.6197, 0.6191, 0.3039], ["O", 0.9735, 0.8158, 0.2341], ["O", 0.3686, 0.4023, 0.395], ["Ca", 0.0158, 0.4437, 0.1373], ["Ca", 0.7252, 0.4953, 0.7615], ["O", 0.4211, 0.9884, 0.1407], ["O", 0.1283, 0.5891, 0.6879], ["O", 0.9923, 0.2531, 0.9343], ["O", 0.0541, 0.9482, 0.0091], ["O", 0.6351, 0.4015, 0.9129], ["O", 0.7821, 0.6547, 0.3683], ["Ca", 0.7775, 0.3455, 0.2401], ["Ca", 0.5618, 0.6284, 0.5869], ["Ta", 0.4407, 0.5296, 0.0932], ["O", 0.3827, 0.6331, 0.5208], ["O", 0.558, 0.4599, 0.6921], ["Ca", 0.9178, 0.9605, 0.3259], ["Ca", 0.5784, 0.2806, 0.7731], ["Ta", 0.0399, 0.449, 0.415], ["Ca", 0.0237, 0.6008, 0.9224], ["O", 0.5644, 0.4739, 0.1707], ["N", 0.5007, 0.6348, 0.0027], ["O", 0.1486, 0.4557, 0.8958], ["Ca", 0.2065, 0.9739, 0.4119], ["Ca", 0.4531, 0.8232, 0.4204], ["O", 0.7786, 0.1826, 0.8365], ["O", 0.7634, 0.63, 0.6299], ["Ca", 0.7764, 0.7784, 0.4945], ["Ca", 0.1368, 0.7239, 0.2314], ["Ca", 0.6701, 0.0779, 0.4051], ["Ca", 0.7858, 0.7817, 0.7545], ["O", 0.6225, 0.8681, 0.7984], ["Ca", 0.8157, 0.3272, 0.9629], ["N", 0.2786, 0.1264, 0.5093], ["O", 0.3413, 0.6063, 0.1789], ["Ca", 0.0641, 0.1845, 0.2744], ["Ca", 0.3339, 0.8534, 0.7295], ["Ca", 0.6132, 0.9521, 0.6262], ["O", 0.1424, 0.3134, 0.1728], ["Ca", 0.4309, 0.0262, 0.9428], ["O", 0.3325, 0.4549, 0.7342], ["O", 0.9073, 0.1232, 0.2149], ["O", 0.8322, 0.4487, 0.0981], ["O", 0.1272, 0.3387, 0.6835], ["O", 0.4491, 0.7127, 0.788], ["O", 0.2293, 0.8145, 0.0919], ["O", 0.1039, 0.3067, 0.4198], ["O", 0.5288, 0.7716, 0.2635], ["O", 0.9396, 0.7382, 0.8352], ["N", 0.8064, 0.9947, 0.0223], ["O", 0.228, 0.0919, 0.2638], ["O", 0.9369, 0.1675, 0.6449], ["O", 0.3915, 0.415, 0.0044], ["O", 0.6754, 0.256, 0.3624], ["Ta", 0.3425, 0.1123, 0.1649], ["Ca", 0.4688, 0.5118, 0.8402], ["O", 0.7849, 0.001, 0.7153], ["Ta", 0.7898, 0.1595, 0.6851], ["Ca", 0.4179, 0.4384, 0.5665], ["Ca", 0.1064, 0.188, 0.5613], ["O", 0.9021, 0.4858, 0.82], ["O", 0.9424, 0.7949, 0.6229], ["Ta", 0.5571, 0.7544, 0.8853], ["Ta", 0.1854, 0.4615, 0.749], ["O", 0.4976, 0.0246, 0.4644], ["O", 0.7632, 0.7174, 0.1096], ["O", 0.6774, 0.6604, 0.8618], ["O", 0.7621, 0.3194, 0.6725], ["O", 0.2886, 0.9364, 0.888], ["O", 0.5973, 0.7998, 0.5352], ["O", 0.9278, 0.4394, 0.3093], ["Ca", 0.9613, 0.0734, 0.9062], ["Ca", 0.4045, 0.7916, 0.1339], ["O", 0.0305, 0.6209, 0.1019], ["O", 0.7171, 0.2271, 0.0974], ["Ta", 0.4175, 0.1094, 0.5666], ["N", 0.038, 0.9585, 0.7686], ["Ca", 0.1965, 0.3033, 0.0035], ["O", 0.7064, 0.0039, 0.2375], ["Ca", 0.6497, 0.8517, 0.1496], ["Ca", 0.3238, 0.5696, 0.3577], ["Ca", 0.9133, 0.8274, 0.0578], ["Ca", 0.5265, 0.361, 0.3198], ["N", 0.6023, 0.4882, 0.4424], ["O", 0.0423, 0.0467, 0.4352], ["O", 0.3072, 0.152, 0.0239], ["O", 0.5475, 0.1541, 0.9051], ["Ca", 0.9415, 0.5989, 0.6733], ["Ta", 0.1753, 0.872, 0.9645], ["O", 0.8013, 0.9567, 0.4654], ["Ca", 0.9636, 0.325, 0.7681], ["Ca", 0.2733, 0.2679, 0.3558], ["Ta", 0.0526, 0.8185, 0.7389]]}, "structure_after_r2scan": {"lattice_angstrom": [[12.833, -0.021, 0.131], [-0.021, 11.795, 0.401], [0.131, 0.401, 12.293]], "sites_fractional": [["Ca", 0.8864, 0.6345, 0.2484], ["O", 0.2042, 0.8332, 0.6211], ["Ca", 0.9314, 0.9929, 0.574], ["Ta", 0.7863, 0.0738, 0.1408], ["Ca", 0.5646, 0.2884, 0.0446], ["Ca", 0.632, 0.2943, 0.5233], ["Ca", 0.7144, 0.553, 0.0427], ["O", 0.2589, 0.7971, 0.3675], ["O", 0.4348, 0.2359, 0.1991], ["N", 0.1318, 0.5593, 0.3852], ["O", 0.4272, 0.0063, 0.7098], ["Ca", 0.2131, 0.6828, 0.523], ["Ca", 0.6712, 0.033, 0.9017], ["O", 0.6742, 0.1133, 0.5975], ["O", 0.5396, 0.8857, 0.9858], ["O", 0.1648, 0.7607, 0.8461], ["O", 0.4757, 0.2538, 0.6168], ["Ca", 0.7729, 0.4997, 0.5127], ["O", 0.955, 0.4684, 0.5522], ["Ca", 0.6302, 0.6138, 0.3094], ["O", 0.975, 0.8029, 0.2455], ["O", 0.3759, 0.3954, 0.3999], ["Ca", 0.0147, 0.4561, 0.1391], ["Ca", 0.7206, 0.5228, 0.7816], ["O", 0.403, 0.9956, 0.1358], ["O", 0.1197, 0.5907, 0.6842], ["O", 0.9778, 0.233, 0.8905], ["O", 0.0498, 0.9346, 0.9897], ["O", 0.6663, 0.4058, 0.9267], ["O", 0.7834, 0.6388, 0.3874], ["Ca", 0.8032, 0.3148, 0.2445], ["Ca", 0.5586, 0.6347, 0.5883], ["Ta", 0.4536, 0.5325, 0.0936], ["O", 0.3886, 0.6385, 0.5101], ["O", 0.5537, 0.4856, 0.7187], ["Ca", 0.9338, 0.9485, 0.3353], ["Ca", 0.5942, 0.3021, 0.7882], ["Ta", 0.0375, 0.4421, 0.4266], ["Ca", 0.0232, 0.6019, 0.9037], ["O", 0.5739, 0.478, 0.1713], ["N", 0.4973, 0.6547, 0.9991], ["O", 0.1444, 0.4492, 0.8915], ["Ca", 0.2085, 0.9654, 0.4407], ["Ca", 0.4439, 0.8092, 0.4095], ["O", 0.7542, 0.1916, 0.8278], ["O", 0.7652, 0.6533, 0.6403], ["Ca", 0.7636, 0.7786, 0.4899], ["Ca", 0.135, 0.7284, 0.2425], ["Ca", 0.6655, 0.0563, 0.4029], ["Ca", 0.7972, 0.8032, 0.7692], ["O", 0.6386, 0.8845, 0.7941], ["Ca", 0.8283, 0.3228, 0.9561], ["N", 0.2777, 0.1246, 0.5378], ["O", 0.3451, 0.5923, 0.1743], ["Ca", 0.0624, 0.179, 0.2845], ["Ca", 0.3244, 0.8514, 0.7459], ["Ca", 0.5856, 0.94, 0.6306], ["O", 0.0912, 0.2949, 0.1428], ["Ca", 0.415, 0.0491, 0.9368], ["O", 0.3223, 0.4684, 0.7214], ["O", 0.9019, 0.1134, 0.2258], ["O", 0.8447, 0.4357, 0.1019], ["O", 0.1264, 0.3321, 0.6846], ["O", 0.4683, 0.7346, 0.7787], ["O", 0.2257, 0.7973, 0.0896], ["O", 0.1029, 0.2977, 0.4306], ["O", 0.5187, 0.7576, 0.2553], ["O", 0.961, 0.7538, 0.8082], ["N", 0.8068, 0.9795, 0.0256], ["O", 0.2369, 0.1101, 0.2785], ["O", 0.9228, 0.1824, 0.6262], ["O", 0.4232, 0.4243, 0.9977], ["O", 0.6733, 0.2436, 0.3545], ["Ta", 0.3366, 0.1287, 0.1628], ["Ca", 0.438, 0.5368, 0.8361], ["O", 0.8197, 0.0032, 0.7357], ["Ta", 0.7853, 0.1593, 0.6831], ["Ca", 0.4304, 0.4412, 0.5654], ["Ca", 0.1072, 0.1635, 0.5966], ["O", 0.8977, 0.495, 0.8122], ["O", 0.9797, 0.8051, 0.5933], ["Ta", 0.5655, 0.7679, 0.8867], ["Ta", 0.1808, 0.4587, 0.7445], ["O", 0.4906, 0.0393, 0.4825], ["O", 0.7573, 0.7, 0.1426], ["O", 0.6913, 0.6822, 0.8852], ["O", 0.7523, 0.3268, 0.6499], ["O", 0.2795, 0.9443, 0.8982], ["O", 0.5916, 0.8086, 0.5121], ["O", 0.9381, 0.4353, 0.3154], ["Ca", 0.9486, 0.0492, 0.8715], ["Ca", 0.4, 0.7967, 0.1266], ["O", 0.0147, 0.6432, 0.0793], ["O", 0.729, 0.2141, 0.0941], ["Ta", 0.4129, 0.1131, 0.5882], ["N", 0.0595, 0.9842, 0.7235], ["Ca", 0.13, 0.2608, 0.9777], ["O", 0.694, 0.9916, 0.2345], ["Ca", 0.6461, 0.8416, 0.144], ["Ca", 0.3235, 0.5666, 0.3527], ["Ca", 0.919, 0.8121, 0.0719], ["Ca", 0.5279, 0.3547, 0.3188], ["N", 0.5974, 0.4795, 0.4576], ["O", 0.0505, 0.0396, 0.435], ["O", 0.2866, 0.1654, 0.0252], ["O", 0.5438, 0.1669, 0.9169], ["Ca", 0.9412, 0.6191, 0.6592], ["Ta", 0.172, 0.8589, 0.9618], ["O", 0.8069, 0.9573, 0.4583], ["Ca", 0.9495, 0.3424, 0.7273], ["Ca", 0.2712, 0.259, 0.3892], ["Ta", 0.0729, 0.8325, 0.7104]]}, "run_times": ["r²SCAN and HSE06 on the channel's crystal in our DFT code (4 atoms): 11 s on 16 vCPUs (Intel Xeon).", "melt, quench and vibrations of the glass with PET-MAD, 6 runs (112 atoms): 2,282 to 2,369 s each on 4 vCPUs (AMD EPYC).", "r²SCAN relaxation of the glass in our DFT code, 6 runs (112 atoms): 209 to 995 s each on 16 vCPUs (AMD EPYC, Intel Xeon).", "levels of the glass in our DFT code, once with HSE06 and twice with dielectric-dependent PBE0, 6 runs (112 atoms): 305 to 668 s each on 16 vCPUs (AMD EPYC, Intel Xeon).", "melt and quench of the insulator on the channel with PET-MAD, 10 runs (289 atoms): 1,284 to 3,739 s each on 16 vCPUs (AMD EPYC).", "r²SCAN relaxation of the stack in our DFT code, 10 runs (379 atoms): 475 to 1,218 s each on 16 vCPUs (AMD EPYC, Intel Xeon)."]}